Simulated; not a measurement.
{"series": "Capture at the levels of Sc_Hf–H_i in Hf₀.₅Zr₀.₅O₂ in hafnia's polar orthorhombic form, with Hf and Zr in alternate (001) planes", "what_changes": "the charge", "about": "These values are gathered from the members' own records, and the series may have further members that aren't given here. A pair of members is compared in the methods that have both. The methods disagree on it if two put it in opposite orders, each by more than any stated margin, and it's otherwise too close to tell if one is within that margin. Signs are counted likewise. A percentage is null where the mean size is within the margin. Agreement between methods doesn't show that they're right.", "quantities": [{"quantity": "the level above the valence band, in eV", "methods_and_checks": ["DFT, in supercells of 120 to 224 sites, with the screened hybrid HSE06, r²SCAN with 1/ε∞ of exact exchange (DD-r²SCAN), the middle-range hybrid HISS and plain r²SCAN. Each has its own band edges and its own curves, along the line between the two charges' minima. A small v is a vacancy. HSE06's levels passed their lab check, missing 55 measured ones, mostly in Si, Ge and GaN, by 0.13 eV on average (10% of the gap), while HISS's and r²SCAN's failed it. HSE06's differences within a host missed by 0.14 eV, nearly their own mean size, its only three in oxides were about 0.4 eV too shallow, and no gate oxide or silicon nitride was checked."], "members": [{"member": "(+1/0)", "note": "Its own record has further notes. It's outside the gap in r²SCAN.", "HSE06": 0.5, "DD-r²SCAN": 0.9, "HISS": 1.03, "r²SCAN": -0.14}, {"member": "(0/-1)", "note": "-1 is never the stable charge. Its own record has further notes. It's outside the gap in r²SCAN.", "HSE06": 5.43, "DD-r²SCAN": 5.83, "HISS": 6.17, "r²SCAN": 4.56}, {"member": "(-1/-2)", "note": "-1 is never the stable charge. Its own record has further notes.", "HSE06": 3.02, "DD-r²SCAN": 3.34, "HISS": 3.59, "r²SCAN": 2.24}], "agreement": {"margin": 0.03, "all methods": {"on_each_member's_sign": {"agree": 2}, "on_each_pair's_order": {"agree": 3, "disagree": 0}}, "DD-r²SCAN against HSE06": {"on_each_member's_sign": {"agree": 3, "disagree": 0}, "on_each_pair's_order": {"agree": 3, "disagree": 0}, "mean_difference": 0.373, "mean_absolute_difference_as_percent_of_the_mean_size": 12.5, "mean_absolute_difference_in_changes_between_members_as_percent_of_their_mean_size": 1.6}, "HISS against HSE06": {"on_each_member's_sign": {"agree": 3, "disagree": 0}, "on_each_pair's_order": {"agree": 3, "disagree": 0}, "mean_difference": 0.613, "mean_absolute_difference_as_percent_of_the_mean_size": 20.6, "mean_absolute_difference_in_changes_between_members_as_percent_of_their_mean_size": 4.3}, "r²SCAN against HSE06": {"on_each_member's_sign": {"agree": 2}, "on_each_pair's_order": {"agree": 3, "disagree": 0}, "mean_difference": -0.763, "mean_absolute_difference_as_percent_of_the_mean_size": 25.6, "mean_absolute_difference_in_changes_between_members_as_percent_of_their_mean_size": 4.7}}}, {"quantity": "the mean of the two charges' relaxation energies, in eV", "methods_and_checks": ["DFT, in supercells of 120 to 224 sites, with the screened hybrid HSE06, r²SCAN with 1/ε∞ of exact exchange (DD-r²SCAN), the middle-range hybrid HISS and plain r²SCAN. Each has its own band edges and its own curves, along the line between the two charges' minima. A small v is a vacancy. These missed their lab check: 20 in HSE06, mostly in GaN, were too large by 0.17 eV on average (53% of their mean), as an offset and not a factor, though changes within a host were good to 28%."], "members": [{"member": "(+1/0)", "note": "Its own record has further notes. HSE06's, DD-r²SCAN's and r²SCAN's rest on an extended curve.", "HSE06": 1.16, "DD-r²SCAN": 1.27, "HISS": 1.4}, {"member": "(0/-1)", "note": "-1 is never the stable charge. Its own record has further notes. HSE06's, DD-r²SCAN's, HISS's and r²SCAN's rest on an extended curve.", "HSE06": 0.98, "DD-r²SCAN": 1.08, "HISS": 1.06}, {"member": "(-1/-2)", "note": "-1 is never the stable charge. Its own record has further notes.", "DD-r²SCAN": 2.77}]}]}